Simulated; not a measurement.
{"formula": "La2PdS3", "space_group": "C2/c", "property": "band gap", "method": {"name": "HSE06, without phonons or spin–orbit coupling, but for the values that name the coupling", "program": "dft", "known_error": "In our tests on nine compounds of Pd, Pt or Ir without moments, none an oxide, fluoride or chloride, HSE06 missed the measured gap by 0.3 eV on average, either way."}, "notes": ["HSE06's band edges were sought on its k-mesh, at points where the ground state's bands lie at or near their edges, and where its own levels pointed to a narrower gap. So a place that symmetry doesn't fix is usually taken from those bands, and is only rough.", "Coordinates of k are in the reciprocal axes of the conventional cell."], "structure": {"cell": {"a": 12.976, "b": 7.177, "c": 7.251, "beta": 116.77}, "sites": [["La", "8f", 0.1434, 0.1957, 0.1595], ["Pd", "4e", 0, 0.507, 0.25], ["S", "4e", 0, 0.9447, 0.25], ["S", "8f", 0.1988, 0.4939, 0.4598]], "relaxed_in": "r²SCAN+rVV10", "starting_structure": "a calculated one from the Alexandria database"}, "values": {"band_gap_eV": 1.69, "gap_type": "indirect", "valence_top_at": "near k = (0, 0.33, 0)", "conduction_bottom_at": "Γ", "least_direct_gap_eV": 1.79, "least_direct_gap_at": "Γ", "band_gap_with_spin_orbit_eV": 1.67}, "ground_state": {"method": "r²SCAN+rVV10", "program": "dft", "energy_above_hull_meV_per_atom": 92, "band_gap_eV": 1.28, "magnetic_order": "none"}, "notes_on_the_results": {"notes": ["At their nearest, the two edges' k-points lie 0.29 Å⁻¹ apart.", "The gap with spin–orbit coupling is HSE06's, less the 0.02 eV that the coupling takes from the gap in r²SCAN on this structure."]}, "run_times": {"this_property": ["HSE06 single point with band energies (12 atoms, 48 k-points, bands at 3 k-points): 37 s on 16 vCPUs (AMD EPYC).", "r²SCAN single point, 2 runs (12 atoms): 14 s (30 k-points) and 25 s (120 k-points) on 4 vCPUs (AMD EPYC).", "r²SCAN single point with band energies (12 atoms, 30 k-points, bands at 76 k-points): 14 s on 16 vCPUs (AMD EPYC).", "r²SCAN single point with band energies (12 atoms, 30 k-points, bands at 13 k-points): 16 s on 4 vCPUs (AMD EPYC).", "r²SCAN+SOC single point with band energies (12 atoms, 30 k-points, with a search for the band edges over many further k-points): 24 s on 16 vCPUs (AMD EPYC).", "Together these used 24 vCPU-minutes.", "Of these, the runs added for a study of the band edges with spin–orbit coupling (methods run: r²SCAN, r²SCAN+SOC) used 14 vCPU-minutes.", "A calculation may also rest on runs that weren't added for it."]}}